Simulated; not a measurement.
{"formula": "CaY2Ge4O12", "space_group": "Cmme", "property": "refractive index and optical absorption", "method": {"name": "r²SCAN by independent particles, moved to HSE06's gap, without excitons, local fields, phonons or spin–orbit coupling", "program": "dft", "known_error": "In our tests on 54 crystals with direct gaps over 1.2 eV, it missed the refractive index measured below the gap by 3% on average, while Abbe numbers were about a quarter too high, and absorption near the edge was often only half the measured."}, "notes": ["The remaining notes are on the crystal's structure and ground state.", "The gap in r²SCAN is typically 20 to 30% too narrow, by our tests."], "structure": {"cell": {"a": 14.159, "b": 14.182, "c": 5.071}, "sites": [["Ca", "4c", 0, 0, 0], ["Y", "4a", 0.25, 0, 0], ["Y", "4e", 0.25, 0.25, 0], ["Ge", "16o", 0.1141, 0.1356, 0.4959], ["O", "8m", 0, 0.1304, 0.6478], ["O", "8n", 0.126, 0.25, 0.336], ["O", "16o", 0.1224, 0.0546, 0.2465], ["O", "16o", 0.1927, 0.1347, 0.7572]], "relaxed_in": "r²SCAN", "starting_structure": "a calculated one from the Materials Project"}, "values": {"refractive_index_at_long_wavelengths": 1.77, "electronic_permittivity": 3.12, "refractive_index_at_589_nm": 1.79, "refractive_index_at_589_nm_by_polarisation": {"along a": 1.78, "along b": 1.79, "along c": 1.8}, "birefringence_at_long_wavelengths": 0.018, "birefringence_at_589_nm": 0.019, "abbe_number": 50, "onset_of_direct_absorption_at_1_per_μm_eV": 5.41, "onset_above_band_gap_eV": 0.18, "onset_of_direct_absorption_at_10_per_μm_eV": 6.63, "direct_absorption_at_589_nm_per_μm": 0, "efficiency_of_an_ideal_solar_cell_0.5_μm_thick_by_direct_absorption_percent": 0.0}, "ground_state": {"method": "r²SCAN", "program": "dft", "energy_above_hull_meV_per_atom": 14, "magnetic_order": "none"}, "notes_on_the_results": {"notes": ["Every transition is moved up by 1.13 eV, which makes the least direct gap 5.23 eV, as in HSE06. That is also its band gap.", "The transition across r²SCAN's least direct gap, at Γ, is forbidden or nearly so: its Kane energy 2|p|²/m is under 0.01 eV. The first transition at that point whose mean Kane energy is 1 eV or more lies 0.13 eV higher.", "Some polarisation reaches 1 per μm at 5.35 eV, and at 5.55 eV all of them do, a spread of 0.19 eV. By axis, it is first reached at 5.55 eV along a, 5.35 eV along b and 5.41 eV along c.", "Up to 12 eV, the mean ε₂, smoothed by 0.1 eV, has a peak of 3.2 at 8.2 eV.", "The onsets share the error of HSE06's gap. In our tests on crystals other than halides to which it gave 4 to 6 eV, HSE06 missed 14 measured band gaps by 0.4 eV on average, nearly always too narrow, and 28 edges of absorption by as much, either way."]}, "run_times": {"this_property": ["HSE06 single point with band energies (38 atoms, 12 k-points, bands at 4 k-points): 45 s on 16 vCPUs (AMD EPYC).", "r²SCAN single point with independent-particle optics (38 atoms, 40 k-points, 141 empty bands, k·p interpolation between the k-points): 19 min on 4 vCPUs (Intel Xeon 6975P-C).", "r²SCAN single point with independent-particle optics (38 atoms, 40 k-points, 1 k-point for the optics, 94 empty bands): 27 s on 16 vCPUs (AMD EPYC).", "Together these used 94 vCPU-minutes."]}}